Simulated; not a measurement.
{"formula": "NaCuCdSe2", "space_group": "P2/c", "property": "relaxed structure and formation energy", "method": {"name": "r²SCAN", "program": "dft", "known_error": "On compounds other than oxides and halides in our tests, it missed measured formation enthalpies by 0.06 eV per atom and volumes by 1.6% on average. Its competing phases and elements may have used any of our builds. Put on one zero, their energies agreed within 0.13 meV per atom in nine of ten, but about one magnetic run in fifty ended in another state."}, "notes": ["A learned potential took the relaxation's first steps, and DFT finished it. No distortion of lower symmetry was looked for, except any that an order of spins or orbitals brings, so the crystal may be unstable against one.", "The hull is built from a list of measured and predicted phases of these elements, in the same method. Most of those were relaxed by a learned potential and then loosely by DFT, which in a few left the potential's cell as it was.", "In our tests the cohesive energies of 22 transition metals missed by 0.4 eV per atom on average, and a compound carries its elements' errors in proportion.", "The formation energy is relative to bcc Na, fcc Cu, hcp Cd and trigonal Se.", "r²SCAN puts Cu's and Ag's filled d levels too high, so such a compound's gap is typically 0.6 to 1.1 eV too narrow, and can close."], "values": {"formation_energy_eV_per_atom": -0.708, "energy_above_hull_meV_per_atom": 62, "cohesive_energy_eV_per_atom": 2.93, "band_gap_eV": 1.92, "gap_is_direct": false, "least_direct_gap_eV": 2.18, "density_g_per_cm3": 4.94, "volume_Å3_per_atom": 23.99, "magnetic_order": "none", "dimensions_of_bonding": 3, "is_polar": false, "nearest_neighbours_Å": {"Cu–Se": 2.24, "Cd–Se": 2.73, "Na–Se": 3.02}, "neighbours": {"Na": "6 Se (2 at 3.02, 2 at 3.09 and 2 at 3.18 Å) [NaSe₆ octahedron, angles 76 to 102°]", "Cu": "2 Se at 2.24 Å (180° apart) and 4 Cd (2 at 3.02 and 2 at 3.07 Å)", "Cd": "4 Se (2 at 2.73 and 2 at 2.75 Å) and 4 Cu (2 at 3.02 and 2 at 3.07 Å)", "Se": "1 Cu at 2.24 Å, 2 Cd at 2.73 and 2.75 Å and 3 Na (1 at 3.02, 1 at 3.09 and 1 at 3.18 Å)"}, "shortest_distances_of_other_pairs_Å": {"Cu–Cu": 3.65, "Cd–Cd": 3.65, "Na–Cu": 3.68, "Na–Cd": 3.76}, "lowest_mixture_of_other_formulas": [{"formula": "Na3Cu4Se4", "space_group": "Pbam", "share_of_atoms": 0.44, "formation_energy_eV_per_atom": -0.692, "structure_is_by_analogy": true}, {"formula": "CdSe", "space_group": "P6_3mc", "share_of_atoms": 0.28, "formation_energy_eV_per_atom": -0.765, "structure_is_from": "the Materials Project"}, {"formula": "Na4Cd3Se5", "space_group": "Pnma", "share_of_atoms": 0.24, "formation_energy_eV_per_atom": -1.046, "structure_is_from": "the Materials Project"}, {"formula": "Cu", "share_of_atoms": 0.04}], "energy_above_that_mixture_meV_per_atom": 62}, "structure": {"cell": {"a": 6.903, "b": 4.875, "c": 7.297, "beta": 102.34}, "sites": [["Na", "2e", 0, 0.2975, 0.25], ["Cu", "2b", 0.5, 0.5, 0], ["Cd", "2f", 0.5, 0.9927, 0.25], ["Se", "4g", 0.2391, 0.2141, 0.9521]], "relaxed_in": "r²SCAN", "before_relaxation": {"source": "a calculated one from the Alexandria database", "space_group": "P2/c", "cell": {"a": 6.883, "b": 5.007, "c": 7.379, "beta": 102.39}, "sites": [["Na", "2e", 0, 0.3014, 0.25], ["Cu", "2b", 0.5, 0.5, 0], ["Cd", "2f", 0.5, 0.998, 0.25], ["Se", "4g", 0.2381, 0.2139, 0.9503]]}}, "notes_on_the_results": {"notes": ["Through its 6 Se, Na shares edges with 6 Na and 2 Cd, and corners with 8 Cd. Through its 4 Se, Cd shares edges with 2 Na and 2 Cd, and corners with 8 Na. That count leaves out Cu.", "Another structure of this formula, one from the Materials Project in space group Pnma, lies 167 meV per atom above the crystal.", "No moments survive from a start with parallel spins.", "The band gap is indirect, from the zone-boundary point k = (0.5, 0.5, 0) to Γ. The least direct gap lies at Γ. Here k is in the reciprocal axes of the conventional cell."]}, "run_times": {"relaxation_and_ground_state": ["The learned potential PET-MAD, first guess at the structure, which DFT may not use (10 atoms): 10 s on 4 vCPUs (AMD EPYC).", "r²SCAN single point, 2 runs (10 atoms): 11 s (36 k-points, spin-polarised) and 13 s (150 k-points) on 4 vCPUs (AMD EPYC).", "r²SCAN relaxation (10 atoms, 36 k-points, 5 steps): 10 s on 4 vCPUs (AMD EPYC).", "r²SCAN single point with band energies (10 atoms, 40 k-points, bands at 102 k-points): 30 s on 16 vCPUs (Intel Xeon).", "r²SCAN single point with band energies (10 atoms, 40 k-points, bands at 16 k-points): 7 s on 4 vCPUs (AMD EPYC).", "Together these used 11 vCPU-minutes."]}}